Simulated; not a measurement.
{"formula": "Ta3Au", "space_group": "P4/mmm", "property": "Bader charges", "method": {"name": "r²SCAN, with Bader's analysis of the density", "program": "our DFT code", "known_error": "In our tests on over 100 crystals, our DFT code's and VASP's mean charges of an element differed by 0.01 e in the median, and by about 0.3 e at most, in perchlorates, where our DFT code's match a calculation with all the electrons."}, "notes": ["Sites are numbered by element in the order of the structure's list, and are given only where an element's atoms differ by 0.05 e or more.", "A Bader charge is not an oxidation state: in a salt it's usually smaller, and in an alloy it also counts how the atoms share the space.", "Our own script averages the atoms' charges, and gives any maximum of the density on a bond between two like atoms of a non-metal or metalloid to those atoms.", "Electrons between the atoms, as in an electride, count as an atom's unless the density has a maximum there.", "The values leave out spin–orbit coupling."], "caution": "The crystal's structure or ground state is in some doubt; see the notes after the results.", "structure": {"cell": {"a": 3.373, "c": 6.239}, "sites": [["Ta", "1a", 0, 0, 0], ["Ta", "2h", 0.5, 0.5, 0.2422], ["Au", "1b", 0, 0, 0.5]], "relaxed_in": "r²SCAN", "starting_structure": "a calculated one from the Alexandria database"}, "values": {"mean_charges_e": {"Ta": 0.47, "Au": -1.41}, "charges_of_unlike_sites_e": {"Ta1": 0.13, "Ta2": 0.64}, "mean_basin_volumes_Å3": {"Ta": 16.4, "Au": 21.6}}, "ground_state": {"method": "r²SCAN", "program": "our DFT code", "energy_above_hull_meV_per_atom": 71, "magnetic_order": "none"}, "notes_on_the_results": {"notes": ["The remaining notes are on the crystal's structure and ground state.", "Another structure of this formula, one built by analogy with a form of Nb₃Au, in space group Cmmm, lies 22 meV per atom below the crystal.", "Another structure of this formula, a measured one (COD 1510309) in space group Pm-3n, lies 17 meV per atom below the crystal."]}, "run_times": {"this_property": ["Our DFT code, r²SCAN single point with Bader charges (4 atoms, 3,072 k-points): 29 s on 4 vCPUs (Intel Xeon)."]}}